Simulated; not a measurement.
{"formula": "Fe3Sn2", "space_group": "R-3m", "property": "the elastic constants, and the bulk, shear and Young's moduli, in a hybrid", "method": {"name": "small strains in a hybrid, starting from the crystal as relaxed in r²SCAN0", "program": "dft", "run_in": "r²SCAN0", "as_run": ["There are no elastic constants in r²SCAN0. A strained cell's energy doesn't fit a stress that is linear in the strain, as happens near an instability. That was in r²SCAN at r²SCAN0's lattice, where the cells are first relaxed, so none was run in r²SCAN0."], "in_general": "The crystal is strained slightly along each independent direction, in the hybrid that relaxed it and its own magnetic order. Each cell's atoms are relaxed on a coarse k-mesh, and r²SCAN's change of stress on a fine one corrects for that, except in a magnetic or correlated insulator, or where a strain nearly closes r²SCAN's gap. The moduli are Hill's means at 0 K. The DFT code relaxes the crystal and each strained cell's atoms, and gives the stresses. Our own scripts combine them and fit the constants."}, "values": {"bulk_modulus_in_GPa": null, "shear_modulus_in_GPa": null, "Young's_modulus_in_GPa": null}, "structure": {"cell": {"a": 5.405, "c": 20.66}, "sites": [["Fe", "18h", 0.1615, 0.8385, 0.4444], ["Sn", "6c", 0, 0, 0.1051], ["Sn", "6c", 0, 0, 0.3312]], "relaxed_in": "r²SCAN0", "starting_structure": "a calculated one from the Materials Project"}, "notes_on_the_results": {"notes": ["There are no elastic constants in r²SCAN0. A strained cell's energy doesn't fit a stress that is linear in the strain, as happens near an instability. That was in r²SCAN at r²SCAN0's lattice, where the cells are first relaxed, so none was run in r²SCAN0."]}, "run_times": {"this_calculation": ["r²SCAN relaxation in a fixed cell for the elastic constants, 5 runs (10 atoms, 11×11×11 k-mesh, spin-polarised): from 5.0 min (6 steps) to 14 min (7 steps) on 16 vCPUs, summing to 49 min."]}}